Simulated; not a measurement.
{"formula": "BaRuZn3", "space_group": "Pm-3m", "property": "orbital make-up of the electronic states", "method": {"name": "r²SCAN, with Löwdin's projections of the states", "program": "our DFT code", "known_error": "In our tests on 61 crystals, our DFT code and VASP agreed within 0.05 eV on a centre and 1 point on a share nine times in ten, but another choice of orbitals often changes a share by 10 to 60% of itself, and typically moves a centre by 0.1 eV, or by 0.3 for an early metal's d and 0.7 for a metal's p."}, "notes": ["Our DFT code projects the states on free atoms' orbitals, made orthogonal by Löwdin's method, and our own script averages over energy, so counts and shares are approximate.", "A shell's centre is the mean energy of the middle 80% of its filled states, over all its element's atoms, and its marks are the means around their 10% and 90% points. Its count includes its share of the bonds, so a formally empty shell has one too.", "In our tests against measurement (in arXiv:1505.05245 and arXiv:2007.11150), r²SCAN put the d states of Zn and Cd 1.6 to 3.2 eV too high.", "Energies are from the Fermi level, and states are counted down to −12 eV, or −17 for Ba 5p and Zn 3d. A shell may have gaps between its marks, so its centre is a mean and needn't be a level. Weight in a distant band can pull a mark far out, and the centre too.", "Densities of states are of both spins, and are converged to about 5%, except beside narrow peaks and in dips. Those at the Fermi level are averaged over about 0.1 eV, so beside a steep edge they take in its tail.", "The empty d shell of Ba is projected on for the shares, and not for the counts.", "The d shell of Ba is wide enough to take in part of the neighbours' states, so its weight at the Fermi level can be too high.", "These states are calculated without spin–orbit coupling, which would split Ba 5p."], "caution": "Some of these results are doubtful; see the notes after them.", "structure": {"cell": {"a": 4.865}, "sites": [["Ba", "1a", 0, 0, 0], ["Ru", "1b", 0.5, 0.5, 0.5], ["Zn", "3c", 0, 0.5, 0.5]], "relaxed_in": "r²SCAN", "starting_structure": "a calculated one from the Alexandria database"}, "values": {"filled_shells": {"Ba 5p": {"electrons_per_atom": 6.0, "centre_eV": -13.84, "lower_mark_eV": -13.9, "upper_mark_eV": -13.8}, "Ru 4d": {"electrons_per_atom": 8.3, "centre_eV": -1.6, "lower_mark_eV": -3.8, "upper_mark_eV": -0.8}, "Zn 3d": {"electrons_per_atom": 10.0, "centre_eV": -6.82, "lower_mark_eV": -7.1, "upper_mark_eV": -6.6}}, "states_at_the_fermi_level_per_eV_per_atom": 0.35, "mean_states_per_eV_per_atom_in_ranges_from_the_fermi_level": {"−1.5 to 0 eV": 0.84, "−0.3 to 0 eV": 0.34, "0 to 0.3 eV": 0.36, "0 to 1.5 eV": 0.45}, "shares_at_the_fermi_level_percent": {"Ba 5d": 32, "Ru 4d": 19, "Zn 3d": 2, "the rest": 47}, "states_at_the_fermi_level_per_eV_per_atom_of_its_element": {"Ba 5d": 0.57, "Ru 4d": 0.33, "Zn 3d": 0.01}}, "ground_state": {"method": "r²SCAN", "program": "our DFT code", "energy_above_hull_meV_per_atom": 27, "magnetic_order": "none"}, "notes_on_the_results": {"notes": ["Within 1.5 eV of the Fermi level the density of states, per eV and atom and averaged over about 0.1 eV, is highest (1.57) at −1.30 eV. It stays above half of that from −1.93 to −0.78 eV, which reaches beyond those 1.5 eV. Within 1.5 eV of the Fermi level it is lowest (0.31) at +0.05 eV.", "The rest of the states lies in shells that aren't named, such as most elements' outer s, or in no orbital, as between the atoms. At the Fermi level it is so large that the named shells are a poor description. Most metals' empty p shells aren't projected on, so their neighbours' counts and shares take in part of that weight.", "The remaining notes are on the crystal's structure and ground state.", "Another structure of this formula, one built by analogy with a form of BaRhZn₃, in space group Imma, lies 22 meV per atom below the crystal."]}, "run_times": {"this_property": ["Our DFT code, r²SCAN single point with density of states, 2 runs (5 atoms, 7×7×7 k-mesh, 14×14×14 k-mesh for the density of states): 17 s each on 4 vCPUs (Intel Xeon).", "Of these, the runs added for the analysis of the shells (methods run: r²SCAN) used 68 vCPU-seconds.", "Of these, the runs added for the analysis of the Fermi level (methods run: r²SCAN) used 68 vCPU-seconds.", "A calculation may also rest on runs that weren't added for it."]}}